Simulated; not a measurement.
{"formula": "K3EuV2O8", "space_group": "P2_1/m", "property": "band gap", "method": {"name": "HSE06, without phonons or spin–orbit coupling", "program": "dft", "known_error": "We have no test on trivalent europium, whose empty 4f level may set the gap, and in our tests on three chalcogenides of divalent europium, whose gaps start from 4f levels, HSE06 was 1 to 1.5 eV narrower than the measured gap."}, "notes": ["The least direct gap is taken within one spin.", "HSE06 with spin–orbit coupling isn't set up here for magnets.", "Spin–orbit coupling, which is left out, splits a partly filled f shell, and may change this gap markedly.", "Coordinates of k are in the reciprocal axes of the conventional cell.", "The remaining notes are on the crystal's structure and ground state.", "r²SCAN puts Eu's filled 4f levels too high, which narrows the gap of a compound of divalent Eu or closes it, and its volume can be 5% too small. It also binds trivalent Eu too weakly, by about 0.6 eV for each Eu atom beyond its usual error, in our test against measurement.", "r²SCAN can choose the wrong magnetic order, or give one to a crystal that really has none."], "caution": "The crystal's structure or ground state is in some doubt; see the notes after the results.", "values": {"band_gap_eV": 3.22, "gap_type": "indirect, but nearly direct", "valence_top_at": "zone-boundary point k = (0.5, 0, 0)", "conduction_bottom_at": "Γ", "least_direct_gap_eV": 3.23, "least_direct_gap_at": "Γ", "band_gap_with_spin_orbit_eV": null}, "structure": {"cell": {"a": 7.498, "b": 5.94, "c": 9.831, "beta": 90.68}, "sites": [["K", "2e", 0.0027, 0.25, 0.192], ["K", "2e", 0.313, 0.25, 0.9198], ["K", "2e", 0.8638, 0.25, 0.5825], ["Eu", "2e", 0.5082, 0.25, 0.2874], ["V", "2e", 0.312, 0.25, 0.5753], ["V", "2e", 0.7405, 0.25, 0.9097], ["O", "2e", 0.2031, 0.25, 0.4222], ["O", "2e", 0.5296, 0.25, 0.5327], ["O", "2e", 0.6669, 0.25, 0.0747], ["O", "2e", 0.9635, 0.25, 0.9071], ["O", "4f", 0.2607, 0.0138, 0.6684], ["O", "4f", 0.3375, 0.5128, 0.1725]], "relaxed_in": "r²SCAN", "starting_structure": "a calculated one from the Materials Project"}, "ground_state": {"method": "r²SCAN", "program": "dft", "energy_above_hull_meV_per_atom": 0, "band_gap_eV": 0.63, "magnetic_order": "ferromagnetic", "kind_of_order_is_decided_in_this_method": false}, "notes_on_the_results": {"notes": ["Both edges belong to the majority spin.", "The remaining notes are on the crystal's structure and ground state.", "Learned potentials relaxed some other structures of this formula and put them higher, and DFT didn't calculate them, so one may still be lower.", "Its Eu has a moment of about 6 μB, which marks it as trivalent, or nearly so. The real trivalent ion has no moment in its ground state, since its orbital moment, which is left out here, cancels its spin. r²SCAN also puts its one empty majority-spin 4f level at or just above the Fermi level, which closes any real gap or makes it far too narrow.", "The magnetic order is undecided, since the lowest states are too close to rank with confidence.", "The gap depends on the order: in r²SCAN and on the same k-points, another state, with opposed spins and no net moment, has a gap that is 0.09 eV wider."]}, "run_times": {"this_property": ["HSE06 single point with band energies (28 atoms, 18 k-points, bands at 8 k-points, spin-polarised): 1.9 min on 16 vCPUs (AMD EPYC)."]}}